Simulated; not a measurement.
{"formula": "SrPdP", "space_group": "P6_3/mmc", "property": "phonon spectrum", "method": {"name": "harmonic phonons by finite displacements in r²SCAN", "program": "The DFT code for the forces and phonopy 4.13 for the interpolation, with our own scripts for the force constants and sums", "known_error": "In our tests on crystals that r²SCAN makes metals without moments, the entropy at 298 K was typically 2% from the measured one and at worst 13% too low (13 crystals), the highest optical frequency at Γ, without any longitudinal shift, typically 4% and at worst 14% (14), and the zone's boundary wasn't tested."}, "notes": ["The force constants are from frozen waves at 8 distinct wavevectors, on a superlattice that is at least 16 Å across.", "The electrons are smeared by 0.15 eV, which weakens any anomaly that comes from the Fermi surface.", "The sums over the modes are given whether or not the crystal survives to each temperature, and leave out anharmonicity, thermal expansion and the electrons' part.", "The k-points can move a metal's low modes far: in our tests a denser mesh raised one by half in one metal, and made a large imaginary one real in another.", "An instability that the Fermi surface causes between the calculated wavevectors could be missed, as could a weak one to a uniform strain.", "The Debye temperature is that of a Debye spectrum with the same mean frequency, and can lie far from the usual one, which rests on the sound waves.", "The dispersion's lines are in the reciprocal axes of the conventional cell, and run from Γ up to the wave that doubles the primitive cell. A point with * is interpolated, which is least sure for the lowest branches, and can make a real mode imaginary."], "values": {"has_imaginary_modes": false, "highest_frequency_cm-1": 307, "optical_frequencies_at_gamma_cm-1": [74, 74, 88, 88, 101, 114, 114, 125, 127, 170, 177, 299, 299, 301, 301], "frequencies_at_zone_boundary_cm-1": {"A": [44, 44, 44, 44, 72, 72, 106, 106, 106, 106, 125, 125, 178, 178, 300, 300, 300, 300], "M": [81, 84, 87, 91, 98, 100, 104, 110, 131, 131, 142, 145, 156, 159, 288, 288, 306, 307], "L": [85, 85, 87, 87, 99, 99, 107, 107, 132, 132, 144, 144, 156, 156, 288, 288, 306, 306]}, "dispersion_cm-1": {"(ζ, 0, 0)": {"ζ = 0": [0, 0, 0, 74, 74, 88, 88, 101, 115, 115, 125, 127, 170, 177, 299, 299, 301, 301], "ζ = 1/8*": [28, 28, 58, 77, 77, 86, 90, 108, 114, 117, 123, 132, 169, 173, 298, 300, 300, 302], "ζ = 1/4": [55, 56, 83, 85, 89, 94, 108, 111, 114, 119, 122, 144, 162, 164, 294, 296, 301, 303], "ζ = 3/8*": [76, 78, 82, 87, 99, 104, 104, 108, 127, 127, 137, 151, 152, 159, 290, 291, 304, 306], "ζ = 1/2": [81, 84, 87, 91, 98, 100, 104, 110, 131, 131, 142, 145, 156, 159, 288, 288, 306, 307]}, "(ζ, ζ, 0)": {"ζ = 0": [0, 0, 0, 74, 74, 88, 88, 101, 115, 115, 125, 127, 170, 177, 299, 299, 301, 301], "ζ = 1/6*": [58, 63, 80, 84, 96, 96, 112, 116, 118, 119, 123, 146, 160, 162, 294, 294, 302, 303], "ζ = 1/4": [68, 72, 88, 88, 101, 101, 113, 118, 120, 120, 144, 145, 153, 155, 292, 294, 305, 306], "ζ = 1/3*": [68, 69, 93, 93, 101, 101, 116, 116, 116, 121, 142, 142, 152, 152, 293, 295, 307, 307], "ζ = 1/2": [81, 84, 87, 91, 98, 100, 104, 110, 131, 131, 142, 145, 156, 159, 288, 288, 306, 307]}, "(0, 0, ζ)": {"ζ = 0": [0, 0, 0, 74, 74, 88, 88, 101, 115, 115, 125, 127, 170, 177, 299, 299, 301, 301], "ζ = 1/8*": [11, 11, 20, 70, 70, 91, 91, 100, 114, 114, 124, 127, 171, 178, 299, 299, 301, 301], "ζ = 1/4*": [22, 22, 39, 63, 63, 94, 97, 97, 112, 112, 124, 127, 173, 179, 299, 299, 301, 301], "ζ = 3/8*": [33, 33, 54, 54, 57, 84, 102, 102, 110, 110, 125, 126, 176, 179, 300, 300, 300, 300], "ζ = 1/2": [44, 44, 44, 44, 72, 72, 106, 106, 106, 106, 125, 125, 178, 178, 300, 300, 300, 300]}}, "density_of_states": {"bin_width_cm-1": 20, "percent_of_modes": [0, 1, 2, 10, 14, 21, 12, 13, 4, 0, 0, 0, 0, 0, 11, 11]}, "mean_frequency_cm-1": 152, "mean_frequency_by_element_cm-1": {"Sr": 111, "Pd": 115, "P": 231}, "debye_temperature_of_the_mean_frequency_K": 292, "widest_gap_cm-1": 109, "branch_groups": [{"branches": 14, "range_cm-1": [0, 179], "kinetic_energy_percent": {"Sr": 43, "Pd": 40, "P": 18}}, {"branches": 4, "range_cm-1": [288, 307], "kinetic_energy_percent": {"P": 88, "Pd": 11}}], "zero_point_energy_meV_per_atom": 28.3, "vibrational_free_energy_meV_per_atom": {"50 K": 28, "100 K": 23, "200 K": 1, "298 K": -32, "600 K": -176, "1000 K": -426}, "vibrational_entropy_J_per_K_mol_atoms": {"50 K": 4.5, "100 K": 13.7, "200 K": 27.5, "298 K": 36.7, "600 K": 53.6, "1000 K": 66.2}, "isochoric_heat_capacity_J_per_K_mol_atoms": {"50 K": 9.3, "100 K": 17.1, "200 K": 22.2, "298 K": 23.6, "600 K": 24.6, "1000 K": 24.8}, "isochoric_specific_heat_at_298_K_J_per_g_K": 0.314, "mean_on_site_force_constant_N_per_m": {"Sr": 68, "Pd": 105, "P": 110}, "rms_displacement_along_one_axis_at_298_K_Å": {"Sr": 0.095, "Pd": 0.094, "P": 0.099}, "rms_displacement_along_one_axis_at_0_K_Å": {"Sr": 0.043, "Pd": 0.041, "P": 0.054}, "rms_displacement_by_axis_at_298_K_Å": {"Sr": {"c": 0.092, "perpendicular to c": 0.096}, "Pd": {"c": 0.098, "perpendicular to c": 0.093}, "P": {"c": 0.116, "perpendicular to c": 0.09}}}, "structure": {"cell": {"a": 4.135, "c": 8.932}, "sites": [["Sr", "2a", 0, 0, 0], ["Pd", "2c", "1/3", "2/3", 0.25], ["P", "2d", "1/3", "2/3", 0.75]], "relaxed_in": "r²SCAN", "starting_structure": "a calculated one from the Materials Cloud three-dimensional crystals database, as copied in the data set Massive Atomic Diversity"}, "ground_state": {"method": "r²SCAN", "program": "dft", "energy_above_hull_meV_per_atom": 0, "magnetic_order": "none"}, "notes_on_the_results": {"notes": ["The zone's boundary is listed only where a wave doubles the cell. The softest mode there has 50% of its kinetic energy on Pd, 36% on Sr and 14% on P, and moves the atoms mostly perpendicular to c."]}, "run_times": {"this_property": ["r²SCAN single point (6 atoms, 864 k-points): 16 s on 4 vCPUs (AMD EPYC).", "r²SCAN single point, 27 runs: from 18 s (6 atoms, 864 k-points) to 2.0 min (24 atoms, 216 k-points) on 16 vCPUs, summing to 24 min.", "phonopy, phonon spectrum and thermal properties from given force constants (6 atoms): 2 s on 4 vCPUs (AMD EPYC).", "phonopy, phonon density of states from given force constants (6 atoms): 2 s on 4 vCPUs (AMD EPYC).", "phonopy, phonon dispersion from given force constants (6 atoms): 2 s on 4 vCPUs (AMD EPYC).", "Together these used 6.6 vCPU-hours."]}}